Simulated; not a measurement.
{"series": "N at the O vacancy of amorphous SiO₂ in a stack of amorphous SiO₂ on amorphous InGaZnO₄ (model 2), by its depth at interface 2, amorphous InGaZnO₄ over amorphous SiO₂", "what_changes": "its depth, and with it the local bonds and strain, which differ from site to site", "about": "These values are gathered from the members' own records, and the series may have further members that aren't given here. A pair of members is compared in the methods that have both. The methods disagree on it if two put it in opposite orders, each by more than any stated margin, and it's otherwise too close to tell if one is within that margin. Signs are counted likewise. A percentage is null where the mean size is within the margin. Agreement between methods doesn't show that they're right.", "quantities": [{"quantity": "the binding energy against the free atoms or radicals, in eV, with the Fermi level at mid-gap in amorphous InGaZnO₄", "methods_and_checks": ["Plane-wave PAW DFT, with waves that fade out about a cutoff of 510 eV and end at 561, the one k-point (¼, ¼, ¼) and 0.01 eV of Gaussian smearing. The meta-GGA r²SCAN and the screened hybrid HSE06 each relaxed all the atoms, at a fixed lattice. The learned potential PET-MAD proposed the forms. Each defect is in its lowest held charge, and a group such as OH is whole unless a note says otherwise. A layer's band edges are calculated apart, in the same functional on a k-mesh, and lined up by the potential at its inner atoms. They are the bulk material's, and lack a thin layer's confinement, though a monolayer's are those of the lone sheet. A crystal's have r²SCAN's shift from spin–orbit coupling, which nothing else has, and a glass's lie in the tails of its bands. Against 10 measured activation energies of H₂'s reaction with dangling bonds and of the H's loss, with zero-point terms, HSE06 was 0.35 eV off on average (16% of their size). That missed our marks, but beat predicting no change between like cases. The others' mean misses were: HISS 0.36 eV (17%), r²SCAN 0.39 eV (18%). At the Si and Ge of a channel, its barriers counted from H₂ in the gas were on average 0.33 eV too low (21%), and its energies to free an H atom 0.48 eV too high (18%). Some of the measured barriers count from H₂ dissolved in the oxide, which could move that first error by 0.1 eV (6%) either way. Those are all in Si, SiGe, SiC or SiO₂, and no other material's, passivant's or step's energy was checked. r²SCAN's anharmonic X–H stretches were on average 2.6% from 12 measured ones, some of them on free surfaces. That failed our check, as it did no better between like cases than predicting no change. Against 10 measured levels of dangling bonds at Si and SiC under SiO₂, HSE06 was 0.58 eV off on average (28% of the gap). That failed our check, as it did no better between like cases than predicting no change. On Si its +1/0 levels were on average 0.31 eV too low (28%), and its 0/−1 levels 0.13 eV too high (12%). On SiC those of a C adatom over a second-layer C, which may not be the measured centre, were 2.01 eV too high (62%). Against 46 measured levels of main-group defects in bulk crystals, placed in the middle of such stacks' channels, HSE06 gave a value for 43, and was 0.13 eV off on average (7% of the gap). That missed our marks, but beat predicting no change between like cases. Against 24 measured levels of transition metals placed likewise, HSE06 was 0.18 eV off on average (13% of the gap). That passed our check. Against 9 measured levels in insulators, which are less surely assigned, HSE06 gave a value for 7, and was 0.54 eV off on average (8% of the insulator's calculated gap), mostly too low. That missed our marks, but beat predicting no change between like cases. Against 36 measured valence offsets at insulators, HSE06 was 0.73 eV off on average (36% of their size), mostly too low. That missed our marks, but beat predicting no change between like cases. HSE06's isotropic hyperfine couplings were a median of 22% from 9 measured ones. That missed our marks, but beat predicting no change between like cases. For amorphous SiO₂ on amorphous InGaZnO₄ (model 2), the HSE06 barrier for holes from amorphous InGaZnO₄ into amorphous SiO₂, as a mean over its interfaces, is 0.48 eV (30%) under one laboratory's measurement."], "members": [{"member": "at a depth of -0.5 Å (O101, which was bonded to two In and one Si)", "note": "At mid-gap HSE06 has the charge +2 when bare, and +2 with the passivant. Bare: In HSE06's charge +2 the atoms that have moved or rebonded reach nearly or right across the cell, so that form may need its own periodic images. In HSE06's charge +5 the passivant has left the vacancy's neighbours, and bonds only to O236 and O137. The stack's own O137 lies within 1.2 Å of the vacant site, so that charge's energies and levels aren't those of an open vacancy. In HSE06's charge +4 and +3 the passivated vacancy has moved or spread, by the test that the bare one has. Such a charge's energies and levels include that rearrangement. Bare: In HSE06's charge +2 every held start rebonded, so that the defect left the site at which it was made, or spread into the glass. A level to a charge that stayed includes that rearrangement, which needn't be undone when the carrier returns. With the passivant: In r²SCAN charge +4 lies 0.20 eV lower, by its relaxation alone, once the defect has moved to a site nearby, which isn't counted here. With the passivant: In HSE06 these atoms have left their sites in the clean stack, by up to 3.1 Å: in charge +5, In39, Zn42, O137, Si161 and O223; in charge +4, N246, In39, Zn42, O137, Si161, O223 and O236; in charge +3, N246, In39, Zn42, O137, Si161 and O223; in charge +2, N246 and O137. The energies and levels of such a charge include that rearrangement. With the passivant: In charge +4 and +1 the atoms ended in different forms in HSE06 and r²SCAN, so part of their difference is one of structure. With the passivant: In HSE06's charge +5 and +4 the stack has rebonded well beyond the defect, and an atom over 5 Å away has moved by over 1 Å. Its energy and levels include that rearrangement. ", "HSE06": 1.78, "HISS": 1.71, "r²SCAN": 2.14}, {"member": "at a depth of 0.5 Å (O176, which was bonded to two Zn and one Si)", "note": "At mid-gap HSE06 has the charge +2 when bare, and +2 with the passivant. Bare: In HSE06 these atoms have left their sites in the clean stack, by up to 1.9 Å: in charge +2 and 0, Si142. The energies and levels of such a charge include that rearrangement. Bare: In charge 0 the atoms ended in different forms in HSE06 and r²SCAN, so part of their difference is one of structure. With the passivant: In HSE06 these atoms have left their sites in the clean stack, by up to 2.5 Å: in charge +5, Zn42, Si142 and O209; in charge +4, Zn42 and O209; in charge +3 and +2, O209; in charge −1, Zn42. The energies and levels of such a charge include that rearrangement. With the passivant: In charge +4, +3 and −1 the atoms ended in different forms in HSE06 and r²SCAN, so part of their difference is one of structure. ", "HSE06": 3.57, "HISS": 3.51, "r²SCAN": 3.45}, {"member": "at a depth of 1.8 Å (O100, which was bonded to one In and one Si)", "note": "At mid-gap HSE06 has the charge +2 when bare, and +1 with the passivant. In HSE06's charge +5 the passivant has left the vacancy's neighbours, and bonds only to O198 and O240. The vacancy has itself moved or spread, so that charge's energies and levels include a rearrangement, which the bare defect's may lack. In HSE06's charge +4 the passivant has left the vacancy's neighbours, and bonds only to O198 and O240. The vacancy has itself moved or spread, so that charge's energies and levels include a rearrangement, which the bare defect's may lack. With the passivant: In HSE06 these atoms have left their sites in the clean stack, by up to 2.4 Å: in charge +5, +4 and +3, O198; in charge −1, In21 and O196. The energies and levels of such a charge include that rearrangement. With the passivant: In charge +1 and −1 the atoms ended in different forms in HSE06 and r²SCAN, so part of their difference is one of structure. With the passivant: In HSE06 the far atoms' potential fits the model of charge +5 and +4 poorly, so its correction is less sure. ", "HSE06": 1.7, "HISS": 1.34, "r²SCAN": 2.14}], "agreement": {"margin": 0.05, "all methods": {"on_each_member's_sign": {"agree": 3, "disagree": 0}, "on_each_pair's_order": {"agree": 2, "disagree": 0, "too_close_to_tell": 1}}, "HISS against HSE06": {"on_each_member's_sign": {"agree": 3, "disagree": 0}, "on_each_pair's_order": {"agree": 3, "disagree": 0}, "mean_difference": -0.163, "mean_absolute_difference_as_percent_of_the_mean_size": 7.0, "mean_absolute_difference_in_changes_between_members_as_percent_of_their_mean_size": 16.0}, "r²SCAN against HSE06": {"on_each_member's_sign": {"agree": 3, "disagree": 0}, "on_each_pair's_order": {"agree": 2, "disagree": 0, "too_close_to_tell": 1}, "mean_difference": 0.227, "mean_absolute_difference_as_percent_of_the_mean_size": 13.0, "mean_absolute_difference_in_changes_between_members_as_percent_of_their_mean_size": 29.9}}}, {"quantity": "the energy that passivation takes up, in eV, with atoms exchanged with their elements and the Fermi level at mid-gap in amorphous InGaZnO₄", "methods_and_checks": ["Plane-wave PAW DFT, with waves that fade out about a cutoff of 510 eV and end at 561, the one k-point (¼, ¼, ¼) and 0.01 eV of Gaussian smearing. The meta-GGA r²SCAN and the screened hybrid HSE06 each relaxed all the atoms, at a fixed lattice. The learned potential PET-MAD proposed the forms. Each defect is in its lowest held charge, and a group such as OH is whole unless a note says otherwise. A layer's band edges are calculated apart, in the same functional on a k-mesh, and lined up by the potential at its inner atoms. They are the bulk material's, and lack a thin layer's confinement, though a monolayer's are those of the lone sheet. A crystal's have r²SCAN's shift from spin–orbit coupling, which nothing else has, and a glass's lie in the tails of its bands. Against 10 measured activation energies of H₂'s reaction with dangling bonds and of the H's loss, with zero-point terms, HSE06 was 0.35 eV off on average (16% of their size). That missed our marks, but beat predicting no change between like cases. The others' mean misses were: HISS 0.36 eV (17%), r²SCAN 0.39 eV (18%). At the Si and Ge of a channel, its barriers counted from H₂ in the gas were on average 0.33 eV too low (21%), and its energies to free an H atom 0.48 eV too high (18%). Some of the measured barriers count from H₂ dissolved in the oxide, which could move that first error by 0.1 eV (6%) either way. Those are all in Si, SiGe, SiC or SiO₂, and no other material's, passivant's or step's energy was checked. r²SCAN's anharmonic X–H stretches were on average 2.6% from 12 measured ones, some of them on free surfaces. That failed our check, as it did no better between like cases than predicting no change. Against 10 measured levels of dangling bonds at Si and SiC under SiO₂, HSE06 was 0.58 eV off on average (28% of the gap). That failed our check, as it did no better between like cases than predicting no change. On Si its +1/0 levels were on average 0.31 eV too low (28%), and its 0/−1 levels 0.13 eV too high (12%). On SiC those of a C adatom over a second-layer C, which may not be the measured centre, were 2.01 eV too high (62%). Against 46 measured levels of main-group defects in bulk crystals, placed in the middle of such stacks' channels, HSE06 gave a value for 43, and was 0.13 eV off on average (7% of the gap). That missed our marks, but beat predicting no change between like cases. Against 24 measured levels of transition metals placed likewise, HSE06 was 0.18 eV off on average (13% of the gap). That passed our check. Against 9 measured levels in insulators, which are less surely assigned, HSE06 gave a value for 7, and was 0.54 eV off on average (8% of the insulator's calculated gap), mostly too low. That missed our marks, but beat predicting no change between like cases. Against 36 measured valence offsets at insulators, HSE06 was 0.73 eV off on average (36% of their size), mostly too low. That missed our marks, but beat predicting no change between like cases. HSE06's isotropic hyperfine couplings were a median of 22% from 9 measured ones. That missed our marks, but beat predicting no change between like cases. For amorphous SiO₂ on amorphous InGaZnO₄ (model 2), the HSE06 barrier for holes from amorphous InGaZnO₄ into amorphous SiO₂, as a mean over its interfaces, is 0.48 eV (30%) under one laboratory's measurement."], "members": [{"member": "at a depth of -0.5 Å (O101, which was bonded to two In and one Si)", "note": "At mid-gap HSE06 has the charge +2 when bare, and +2 with the passivant. Bare: In HSE06's charge +2 the atoms that have moved or rebonded reach nearly or right across the cell, so that form may need its own periodic images. In HSE06's charge +5 the passivant has left the vacancy's neighbours, and bonds only to O236 and O137. The stack's own O137 lies within 1.2 Å of the vacant site, so that charge's energies and levels aren't those of an open vacancy. In HSE06's charge +4 and +3 the passivated vacancy has moved or spread, by the test that the bare one has. Such a charge's energies and levels include that rearrangement. Bare: In HSE06's charge +2 every held start rebonded, so that the defect left the site at which it was made, or spread into the glass. A level to a charge that stayed includes that rearrangement, which needn't be undone when the carrier returns. With the passivant: In r²SCAN charge +4 lies 0.20 eV lower, by its relaxation alone, once the defect has moved to a site nearby, which isn't counted here. With the passivant: In HSE06 these atoms have left their sites in the clean stack, by up to 3.1 Å: in charge +5, In39, Zn42, O137, Si161 and O223; in charge +4, N246, In39, Zn42, O137, Si161, O223 and O236; in charge +3, N246, In39, Zn42, O137, Si161 and O223; in charge +2, N246 and O137. The energies and levels of such a charge include that rearrangement. With the passivant: In charge +4 and +1 the atoms ended in different forms in HSE06 and r²SCAN, so part of their difference is one of structure. With the passivant: In HSE06's charge +5 and +4 the stack has rebonded well beyond the defect, and an atom over 5 Å away has moved by over 1 Å. Its energy and levels include that rearrangement. ", "HSE06": 3.12, "HISS": 2.98, "r²SCAN": 2.65}, {"member": "at a depth of 0.5 Å (O176, which was bonded to two Zn and one Si)", "note": "At mid-gap HSE06 has the charge +2 when bare, and +2 with the passivant. Bare: In HSE06 these atoms have left their sites in the clean stack, by up to 1.9 Å: in charge +2 and 0, Si142. The energies and levels of such a charge include that rearrangement. Bare: In charge 0 the atoms ended in different forms in HSE06 and r²SCAN, so part of their difference is one of structure. With the passivant: In HSE06 these atoms have left their sites in the clean stack, by up to 2.5 Å: in charge +5, Zn42, Si142 and O209; in charge +4, Zn42 and O209; in charge +3 and +2, O209; in charge −1, Zn42. The energies and levels of such a charge include that rearrangement. With the passivant: In charge +4, +3 and −1 the atoms ended in different forms in HSE06 and r²SCAN, so part of their difference is one of structure. ", "HSE06": 1.33, "HISS": 1.18, "r²SCAN": 1.34}, {"member": "at a depth of 1.8 Å (O100, which was bonded to one In and one Si)", "note": "At mid-gap HSE06 has the charge +2 when bare, and +1 with the passivant. In HSE06's charge +5 the passivant has left the vacancy's neighbours, and bonds only to O198 and O240. The vacancy has itself moved or spread, so that charge's energies and levels include a rearrangement, which the bare defect's may lack. In HSE06's charge +4 the passivant has left the vacancy's neighbours, and bonds only to O198 and O240. The vacancy has itself moved or spread, so that charge's energies and levels include a rearrangement, which the bare defect's may lack. With the passivant: In HSE06 these atoms have left their sites in the clean stack, by up to 2.4 Å: in charge +5, +4 and +3, O198; in charge −1, In21 and O196. The energies and levels of such a charge include that rearrangement. With the passivant: In charge +1 and −1 the atoms ended in different forms in HSE06 and r²SCAN, so part of their difference is one of structure. With the passivant: In HSE06 the far atoms' potential fits the model of charge +5 and +4 poorly, so its correction is less sure. ", "HSE06": 3.21, "HISS": 3.34, "r²SCAN": 2.65}], "agreement": {"margin": 0.05, "all methods": {"on_each_member's_sign": {"agree": 3, "disagree": 0}, "on_each_pair's_order": {"agree": 2, "disagree": 0, "too_close_to_tell": 1}}, "HISS against HSE06": {"on_each_member's_sign": {"agree": 3, "disagree": 0}, "on_each_pair's_order": {"agree": 3, "disagree": 0}, "mean_difference": -0.0533, "mean_absolute_difference_as_percent_of_the_mean_size": 5.5, "mean_absolute_difference_in_changes_between_members_as_percent_of_their_mean_size": 14.9}, "r²SCAN against HSE06": {"on_each_member's_sign": {"agree": 3, "disagree": 0}, "on_each_pair's_order": {"agree": 2, "disagree": 0, "too_close_to_tell": 1}, "mean_difference": -0.34, "mean_absolute_difference_as_percent_of_the_mean_size": 13.6, "mean_absolute_difference_in_changes_between_members_as_percent_of_their_mean_size": 30.3}}}, {"quantity": "the level +5/+4 with the passivant, in eV over the valence edge of amorphous InGaZnO₄", "methods_and_checks": ["Plane-wave PAW DFT, with waves that fade out about a cutoff of 510 eV and end at 561, the one k-point (¼, ¼, ¼) and 0.01 eV of Gaussian smearing. The meta-GGA r²SCAN and the screened hybrid HSE06 each relaxed all the atoms, at a fixed lattice. The learned potential PET-MAD proposed the forms. Each defect is in its lowest held charge, and a group such as OH is whole unless a note says otherwise. A layer's band edges are calculated apart, in the same functional on a k-mesh, and lined up by the potential at its inner atoms. They are the bulk material's, and lack a thin layer's confinement, though a monolayer's are those of the lone sheet. A crystal's have r²SCAN's shift from spin–orbit coupling, which nothing else has, and a glass's lie in the tails of its bands. Against 10 measured activation energies of H₂'s reaction with dangling bonds and of the H's loss, with zero-point terms, HSE06 was 0.35 eV off on average (16% of their size). That missed our marks, but beat predicting no change between like cases. The others' mean misses were: HISS 0.36 eV (17%), r²SCAN 0.39 eV (18%). At the Si and Ge of a channel, its barriers counted from H₂ in the gas were on average 0.33 eV too low (21%), and its energies to free an H atom 0.48 eV too high (18%). Some of the measured barriers count from H₂ dissolved in the oxide, which could move that first error by 0.1 eV (6%) either way. Those are all in Si, SiGe, SiC or SiO₂, and no other material's, passivant's or step's energy was checked. r²SCAN's anharmonic X–H stretches were on average 2.6% from 12 measured ones, some of them on free surfaces. That failed our check, as it did no better between like cases than predicting no change. Against 10 measured levels of dangling bonds at Si and SiC under SiO₂, HSE06 was 0.58 eV off on average (28% of the gap). That failed our check, as it did no better between like cases than predicting no change. On Si its +1/0 levels were on average 0.31 eV too low (28%), and its 0/−1 levels 0.13 eV too high (12%). On SiC those of a C adatom over a second-layer C, which may not be the measured centre, were 2.01 eV too high (62%). Against 46 measured levels of main-group defects in bulk crystals, placed in the middle of such stacks' channels, HSE06 gave a value for 43, and was 0.13 eV off on average (7% of the gap). That missed our marks, but beat predicting no change between like cases. Against 24 measured levels of transition metals placed likewise, HSE06 was 0.18 eV off on average (13% of the gap). That passed our check. Against 9 measured levels in insulators, which are less surely assigned, HSE06 gave a value for 7, and was 0.54 eV off on average (8% of the insulator's calculated gap), mostly too low. That missed our marks, but beat predicting no change between like cases. Against 36 measured valence offsets at insulators, HSE06 was 0.73 eV off on average (36% of their size), mostly too low. That missed our marks, but beat predicting no change between like cases. HSE06's isotropic hyperfine couplings were a median of 22% from 9 measured ones. That missed our marks, but beat predicting no change between like cases. For amorphous SiO₂ on amorphous InGaZnO₄ (model 2), the HSE06 barrier for holes from amorphous InGaZnO₄ into amorphous SiO₂, as a mean over its interfaces, is 0.48 eV (30%) under one laboratory's measurement."], "members": [{"member": "at a depth of -0.5 Å (O101, which was bonded to two In and one Si)", "note": "In HSE06's charge +5 the passivant has left the vacancy's neighbours, and bonds only to O236 and O137. The stack's own O137 lies within 1.2 Å of the vacant site, so that charge's energies and levels aren't those of an open vacancy. In HSE06's charge +4 and +3 the passivated vacancy has moved or spread, by the test that the bare one has. Such a charge's energies and levels include that rearrangement. Bare: In HSE06's charge +2 every held start rebonded, so that the defect left the site at which it was made, or spread into the glass. A level to a charge that stayed includes that rearrangement, which needn't be undone when the carrier returns. With the passivant: In r²SCAN charge +4 lies 0.20 eV lower, by its relaxation alone, once the defect has moved to a site nearby, which isn't counted here. With the passivant: In HSE06 these atoms have left their sites in the clean stack, by up to 3.1 Å: in charge +5, In39, Zn42, O137, Si161 and O223; in charge +4, N246, In39, Zn42, O137, Si161, O223 and O236; in charge +3, N246, In39, Zn42, O137, Si161 and O223; in charge +2, N246 and O137. The energies and levels of such a charge include that rearrangement. With the passivant: In charge +4 and +1 the atoms ended in different forms in HSE06 and r²SCAN, so part of their difference is one of structure. With the passivant: In HSE06's charge +5 and +4 the stack has rebonded well beyond the defect, and an atom over 5 Å away has moved by over 1 Å. Its energy and levels include that rearrangement. ", "HISS": 0.9}, {"member": "at a depth of 0.5 Å (O176, which was bonded to two Zn and one Si)", "note": "Bare: In HSE06 these atoms have left their sites in the clean stack, by up to 1.9 Å: in charge +2 and 0, Si142. The energies and levels of such a charge include that rearrangement. Bare: In charge 0 the atoms ended in different forms in HSE06 and r²SCAN, so part of their difference is one of structure. With the passivant: In HSE06 these atoms have left their sites in the clean stack, by up to 2.5 Å: in charge +5, Zn42, Si142 and O209; in charge +4, Zn42 and O209; in charge +3 and +2, O209; in charge −1, Zn42. The energies and levels of such a charge include that rearrangement. With the passivant: In charge +4, +3 and −1 the atoms ended in different forms in HSE06 and r²SCAN, so part of their difference is one of structure. "}, {"member": "at a depth of 1.8 Å (O100, which was bonded to one In and one Si)", "note": "In HSE06's charge +5 the passivant has left the vacancy's neighbours, and bonds only to O198 and O240. The vacancy has itself moved or spread, so that charge's energies and levels include a rearrangement, which the bare defect's may lack. In HSE06's charge +4 the passivant has left the vacancy's neighbours, and bonds only to O198 and O240. The vacancy has itself moved or spread, so that charge's energies and levels include a rearrangement, which the bare defect's may lack. With the passivant: In HSE06 these atoms have left their sites in the clean stack, by up to 2.4 Å: in charge +5, +4 and +3, O198; in charge −1, In21 and O196. The energies and levels of such a charge include that rearrangement. With the passivant: In charge +1 and −1 the atoms ended in different forms in HSE06 and r²SCAN, so part of their difference is one of structure. With the passivant: In HSE06 the far atoms' potential fits the model of charge +5 and +4 poorly, so its correction is less sure. ", "HSE06": -0.75, "HISS": -0.35, "TASK": -1.85}]}, {"quantity": "the level +4/+3 with the passivant, in eV over the valence edge of amorphous InGaZnO₄", "methods_and_checks": ["Plane-wave PAW DFT, with waves that fade out about a cutoff of 510 eV and end at 561, the one k-point (¼, ¼, ¼) and 0.01 eV of Gaussian smearing. The meta-GGA r²SCAN and the screened hybrid HSE06 each relaxed all the atoms, at a fixed lattice. The learned potential PET-MAD proposed the forms. Each defect is in its lowest held charge, and a group such as OH is whole unless a note says otherwise. A layer's band edges are calculated apart, in the same functional on a k-mesh, and lined up by the potential at its inner atoms. They are the bulk material's, and lack a thin layer's confinement, though a monolayer's are those of the lone sheet. A crystal's have r²SCAN's shift from spin–orbit coupling, which nothing else has, and a glass's lie in the tails of its bands. Against 10 measured activation energies of H₂'s reaction with dangling bonds and of the H's loss, with zero-point terms, HSE06 was 0.35 eV off on average (16% of their size). That missed our marks, but beat predicting no change between like cases. The others' mean misses were: HISS 0.36 eV (17%), r²SCAN 0.39 eV (18%). At the Si and Ge of a channel, its barriers counted from H₂ in the gas were on average 0.33 eV too low (21%), and its energies to free an H atom 0.48 eV too high (18%). Some of the measured barriers count from H₂ dissolved in the oxide, which could move that first error by 0.1 eV (6%) either way. Those are all in Si, SiGe, SiC or SiO₂, and no other material's, passivant's or step's energy was checked. r²SCAN's anharmonic X–H stretches were on average 2.6% from 12 measured ones, some of them on free surfaces. That failed our check, as it did no better between like cases than predicting no change. Against 10 measured levels of dangling bonds at Si and SiC under SiO₂, HSE06 was 0.58 eV off on average (28% of the gap). That failed our check, as it did no better between like cases than predicting no change. On Si its +1/0 levels were on average 0.31 eV too low (28%), and its 0/−1 levels 0.13 eV too high (12%). On SiC those of a C adatom over a second-layer C, which may not be the measured centre, were 2.01 eV too high (62%). Against 46 measured levels of main-group defects in bulk crystals, placed in the middle of such stacks' channels, HSE06 gave a value for 43, and was 0.13 eV off on average (7% of the gap). That missed our marks, but beat predicting no change between like cases. Against 24 measured levels of transition metals placed likewise, HSE06 was 0.18 eV off on average (13% of the gap). That passed our check. Against 9 measured levels in insulators, which are less surely assigned, HSE06 gave a value for 7, and was 0.54 eV off on average (8% of the insulator's calculated gap), mostly too low. That missed our marks, but beat predicting no change between like cases. Against 36 measured valence offsets at insulators, HSE06 was 0.73 eV off on average (36% of their size), mostly too low. That missed our marks, but beat predicting no change between like cases. HSE06's isotropic hyperfine couplings were a median of 22% from 9 measured ones. That missed our marks, but beat predicting no change between like cases. For amorphous SiO₂ on amorphous InGaZnO₄ (model 2), the HSE06 barrier for holes from amorphous InGaZnO₄ into amorphous SiO₂, as a mean over its interfaces, is 0.48 eV (30%) under one laboratory's measurement."], "members": [{"member": "at a depth of -0.5 Å (O101, which was bonded to two In and one Si)", "note": "In HSE06 these two charges are never the lowest together. In HSE06's charge +5 the passivant has left the vacancy's neighbours, and bonds only to O236 and O137. The stack's own O137 lies within 1.2 Å of the vacant site, so that charge's energies and levels aren't those of an open vacancy. In HSE06's charge +4 and +3 the passivated vacancy has moved or spread, by the test that the bare one has. Such a charge's energies and levels include that rearrangement. Bare: In HSE06's charge +2 every held start rebonded, so that the defect left the site at which it was made, or spread into the glass. A level to a charge that stayed includes that rearrangement, which needn't be undone when the carrier returns. With the passivant: In r²SCAN charge +4 lies 0.20 eV lower, by its relaxation alone, once the defect has moved to a site nearby, which isn't counted here. With the passivant: In HSE06 these atoms have left their sites in the clean stack, by up to 3.1 Å: in charge +5, In39, Zn42, O137, Si161 and O223; in charge +4, N246, In39, Zn42, O137, Si161, O223 and O236; in charge +3, N246, In39, Zn42, O137, Si161 and O223; in charge +2, N246 and O137. The energies and levels of such a charge include that rearrangement. With the passivant: In charge +4 and +1 the atoms ended in different forms in HSE06 and r²SCAN, so part of their difference is one of structure. With the passivant: In HSE06's charge +5 and +4 the stack has rebonded well beyond the defect, and an atom over 5 Å away has moved by over 1 Å. Its energy and levels include that rearrangement. ", "HSE06": 1.24, "HISS": 1.63, "r²SCAN": 0.09}, {"member": "at a depth of 0.5 Å (O176, which was bonded to two Zn and one Si)", "note": "Bare: In HSE06 these atoms have left their sites in the clean stack, by up to 1.9 Å: in charge +2 and 0, Si142. The energies and levels of such a charge include that rearrangement. Bare: In charge 0 the atoms ended in different forms in HSE06 and r²SCAN, so part of their difference is one of structure. With the passivant: In HSE06 these atoms have left their sites in the clean stack, by up to 2.5 Å: in charge +5, Zn42, Si142 and O209; in charge +4, Zn42 and O209; in charge +3 and +2, O209; in charge −1, Zn42. The energies and levels of such a charge include that rearrangement. With the passivant: In charge +4, +3 and −1 the atoms ended in different forms in HSE06 and r²SCAN, so part of their difference is one of structure. ", "HISS": 0.91, "TASK": -0.22}, {"member": "at a depth of 1.8 Å (O100, which was bonded to one In and one Si)", "note": "In HSE06's charge +5 the passivant has left the vacancy's neighbours, and bonds only to O198 and O240. The vacancy has itself moved or spread, so that charge's energies and levels include a rearrangement, which the bare defect's may lack. In HSE06's charge +4 the passivant has left the vacancy's neighbours, and bonds only to O198 and O240. The vacancy has itself moved or spread, so that charge's energies and levels include a rearrangement, which the bare defect's may lack. With the passivant: In HSE06 these atoms have left their sites in the clean stack, by up to 2.4 Å: in charge +5, +4 and +3, O198; in charge −1, In21 and O196. The energies and levels of such a charge include that rearrangement. With the passivant: In charge +1 and −1 the atoms ended in different forms in HSE06 and r²SCAN, so part of their difference is one of structure. With the passivant: In HSE06 the far atoms' potential fits the model of charge +5 and +4 poorly, so its correction is less sure. ", "HSE06": 0.35, "HISS": 0.77, "TASK": -0.71}]}, {"quantity": "the level +3/+2 with the passivant, in eV over the valence edge of amorphous InGaZnO₄", "methods_and_checks": ["Plane-wave PAW DFT, with waves that fade out about a cutoff of 510 eV and end at 561, the one k-point (¼, ¼, ¼) and 0.01 eV of Gaussian smearing. The meta-GGA r²SCAN and the screened hybrid HSE06 each relaxed all the atoms, at a fixed lattice. The learned potential PET-MAD proposed the forms. Each defect is in its lowest held charge, and a group such as OH is whole unless a note says otherwise. A layer's band edges are calculated apart, in the same functional on a k-mesh, and lined up by the potential at its inner atoms. They are the bulk material's, and lack a thin layer's confinement, though a monolayer's are those of the lone sheet. A crystal's have r²SCAN's shift from spin–orbit coupling, which nothing else has, and a glass's lie in the tails of its bands. Against 10 measured activation energies of H₂'s reaction with dangling bonds and of the H's loss, with zero-point terms, HSE06 was 0.35 eV off on average (16% of their size). That missed our marks, but beat predicting no change between like cases. The others' mean misses were: HISS 0.36 eV (17%), r²SCAN 0.39 eV (18%). At the Si and Ge of a channel, its barriers counted from H₂ in the gas were on average 0.33 eV too low (21%), and its energies to free an H atom 0.48 eV too high (18%). Some of the measured barriers count from H₂ dissolved in the oxide, which could move that first error by 0.1 eV (6%) either way. Those are all in Si, SiGe, SiC or SiO₂, and no other material's, passivant's or step's energy was checked. r²SCAN's anharmonic X–H stretches were on average 2.6% from 12 measured ones, some of them on free surfaces. That failed our check, as it did no better between like cases than predicting no change. Against 10 measured levels of dangling bonds at Si and SiC under SiO₂, HSE06 was 0.58 eV off on average (28% of the gap). That failed our check, as it did no better between like cases than predicting no change. On Si its +1/0 levels were on average 0.31 eV too low (28%), and its 0/−1 levels 0.13 eV too high (12%). On SiC those of a C adatom over a second-layer C, which may not be the measured centre, were 2.01 eV too high (62%). Against 46 measured levels of main-group defects in bulk crystals, placed in the middle of such stacks' channels, HSE06 gave a value for 43, and was 0.13 eV off on average (7% of the gap). That missed our marks, but beat predicting no change between like cases. Against 24 measured levels of transition metals placed likewise, HSE06 was 0.18 eV off on average (13% of the gap). That passed our check. Against 9 measured levels in insulators, which are less surely assigned, HSE06 gave a value for 7, and was 0.54 eV off on average (8% of the insulator's calculated gap), mostly too low. That missed our marks, but beat predicting no change between like cases. Against 36 measured valence offsets at insulators, HSE06 was 0.73 eV off on average (36% of their size), mostly too low. That missed our marks, but beat predicting no change between like cases. HSE06's isotropic hyperfine couplings were a median of 22% from 9 measured ones. That missed our marks, but beat predicting no change between like cases. For amorphous SiO₂ on amorphous InGaZnO₄ (model 2), the HSE06 barrier for holes from amorphous InGaZnO₄ into amorphous SiO₂, as a mean over its interfaces, is 0.48 eV (30%) under one laboratory's measurement."], "members": [{"member": "at a depth of -0.5 Å (O101, which was bonded to two In and one Si)", "note": "In HSE06 these two charges are never the lowest together. In HSE06's charge +5 the passivant has left the vacancy's neighbours, and bonds only to O236 and O137. The stack's own O137 lies within 1.2 Å of the vacant site, so that charge's energies and levels aren't those of an open vacancy. In HSE06's charge +4 and +3 the passivated vacancy has moved or spread, by the test that the bare one has. Such a charge's energies and levels include that rearrangement. Bare: In HSE06's charge +2 every held start rebonded, so that the defect left the site at which it was made, or spread into the glass. A level to a charge that stayed includes that rearrangement, which needn't be undone when the carrier returns. With the passivant: In r²SCAN charge +4 lies 0.20 eV lower, by its relaxation alone, once the defect has moved to a site nearby, which isn't counted here. With the passivant: In HSE06 these atoms have left their sites in the clean stack, by up to 3.1 Å: in charge +5, In39, Zn42, O137, Si161 and O223; in charge +4, N246, In39, Zn42, O137, Si161, O223 and O236; in charge +3, N246, In39, Zn42, O137, Si161 and O223; in charge +2, N246 and O137. The energies and levels of such a charge include that rearrangement. With the passivant: In charge +4 and +1 the atoms ended in different forms in HSE06 and r²SCAN, so part of their difference is one of structure. With the passivant: In HSE06's charge +5 and +4 the stack has rebonded well beyond the defect, and an atom over 5 Å away has moved by over 1 Å. Its energy and levels include that rearrangement. ", "HSE06": 1.07, "HISS": 1.77, "TASK": -0.34, "r²SCAN": 0.02}, {"member": "at a depth of 0.5 Å (O176, which was bonded to two Zn and one Si)", "note": "Bare: In HSE06 these atoms have left their sites in the clean stack, by up to 1.9 Å: in charge +2 and 0, Si142. The energies and levels of such a charge include that rearrangement. Bare: In charge 0 the atoms ended in different forms in HSE06 and r²SCAN, so part of their difference is one of structure. With the passivant: In HSE06 these atoms have left their sites in the clean stack, by up to 2.5 Å: in charge +5, Zn42, Si142 and O209; in charge +4, Zn42 and O209; in charge +3 and +2, O209; in charge −1, Zn42. The energies and levels of such a charge include that rearrangement. With the passivant: In charge +4, +3 and −1 the atoms ended in different forms in HSE06 and r²SCAN, so part of their difference is one of structure. ", "HSE06": 0.93, "HISS": 1.35, "TASK": 0.02, "r²SCAN": 0.0}, {"member": "at a depth of 1.8 Å (O100, which was bonded to one In and one Si)", "note": "In HSE06's charge +5 the passivant has left the vacancy's neighbours, and bonds only to O198 and O240. The vacancy has itself moved or spread, so that charge's energies and levels include a rearrangement, which the bare defect's may lack. In HSE06's charge +4 the passivant has left the vacancy's neighbours, and bonds only to O198 and O240. The vacancy has itself moved or spread, so that charge's energies and levels include a rearrangement, which the bare defect's may lack. With the passivant: In HSE06 these atoms have left their sites in the clean stack, by up to 2.4 Å: in charge +5, +4 and +3, O198; in charge −1, In21 and O196. The energies and levels of such a charge include that rearrangement. With the passivant: In charge +1 and −1 the atoms ended in different forms in HSE06 and r²SCAN, so part of their difference is one of structure. With the passivant: In HSE06 the far atoms' potential fits the model of charge +5 and +4 poorly, so its correction is less sure. ", "HSE06": 0.45, "HISS": 1.0, "TASK": -0.3, "r²SCAN": -0.36}], "agreement": {"margin": 0.05, "HISS against HSE06": {"on_each_member's_sign": {"agree": 3, "disagree": 0}, "on_each_pair's_order": {"agree": 3, "disagree": 0}, "mean_difference": 0.557, "mean_absolute_difference_as_percent_of_the_mean_size": 68.2, "mean_absolute_difference_in_changes_between_members_as_percent_of_their_mean_size": 45.2}, "TASK against HSE06": {"on_each_member's_sign": {"agree": 0, "disagree": 2, "too_close_to_tell": 1}, "on_each_pair's_order": {"agree": 1, "disagree": 1, "too_close_to_tell": 1}, "mean_difference": -1.02, "mean_absolute_difference_as_percent_of_the_mean_size": 125.3, "mean_absolute_difference_in_changes_between_members_as_percent_of_their_mean_size": 106.5}, "r²SCAN against HSE06": {"on_each_member's_sign": {"agree": 0, "disagree": 1, "too_close_to_tell": 2}, "on_each_pair's_order": {"agree": 2, "disagree": 0, "too_close_to_tell": 1}, "mean_difference": -0.93, "mean_absolute_difference_as_percent_of_the_mean_size": 113.9, "mean_absolute_difference_in_changes_between_members_as_percent_of_their_mean_size": 38.7}}}, {"quantity": "the level +2/+1 with the passivant, in eV over the valence edge of amorphous InGaZnO₄", "methods_and_checks": ["Plane-wave PAW DFT, with waves that fade out about a cutoff of 510 eV and end at 561, the one k-point (¼, ¼, ¼) and 0.01 eV of Gaussian smearing. The meta-GGA r²SCAN and the screened hybrid HSE06 each relaxed all the atoms, at a fixed lattice. The learned potential PET-MAD proposed the forms. Each defect is in its lowest held charge, and a group such as OH is whole unless a note says otherwise. A layer's band edges are calculated apart, in the same functional on a k-mesh, and lined up by the potential at its inner atoms. They are the bulk material's, and lack a thin layer's confinement, though a monolayer's are those of the lone sheet. A crystal's have r²SCAN's shift from spin–orbit coupling, which nothing else has, and a glass's lie in the tails of its bands. Against 10 measured activation energies of H₂'s reaction with dangling bonds and of the H's loss, with zero-point terms, HSE06 was 0.35 eV off on average (16% of their size). That missed our marks, but beat predicting no change between like cases. The others' mean misses were: HISS 0.36 eV (17%), r²SCAN 0.39 eV (18%). At the Si and Ge of a channel, its barriers counted from H₂ in the gas were on average 0.33 eV too low (21%), and its energies to free an H atom 0.48 eV too high (18%). Some of the measured barriers count from H₂ dissolved in the oxide, which could move that first error by 0.1 eV (6%) either way. Those are all in Si, SiGe, SiC or SiO₂, and no other material's, passivant's or step's energy was checked. r²SCAN's anharmonic X–H stretches were on average 2.6% from 12 measured ones, some of them on free surfaces. That failed our check, as it did no better between like cases than predicting no change. Against 10 measured levels of dangling bonds at Si and SiC under SiO₂, HSE06 was 0.58 eV off on average (28% of the gap). That failed our check, as it did no better between like cases than predicting no change. On Si its +1/0 levels were on average 0.31 eV too low (28%), and its 0/−1 levels 0.13 eV too high (12%). On SiC those of a C adatom over a second-layer C, which may not be the measured centre, were 2.01 eV too high (62%). Against 46 measured levels of main-group defects in bulk crystals, placed in the middle of such stacks' channels, HSE06 gave a value for 43, and was 0.13 eV off on average (7% of the gap). That missed our marks, but beat predicting no change between like cases. Against 24 measured levels of transition metals placed likewise, HSE06 was 0.18 eV off on average (13% of the gap). That passed our check. Against 9 measured levels in insulators, which are less surely assigned, HSE06 gave a value for 7, and was 0.54 eV off on average (8% of the insulator's calculated gap), mostly too low. That missed our marks, but beat predicting no change between like cases. Against 36 measured valence offsets at insulators, HSE06 was 0.73 eV off on average (36% of their size), mostly too low. That missed our marks, but beat predicting no change between like cases. HSE06's isotropic hyperfine couplings were a median of 22% from 9 measured ones. That missed our marks, but beat predicting no change between like cases. For amorphous SiO₂ on amorphous InGaZnO₄ (model 2), the HSE06 barrier for holes from amorphous InGaZnO₄ into amorphous SiO₂, as a mean over its interfaces, is 0.48 eV (30%) under one laboratory's measurement."], "members": [{"member": "at a depth of -0.5 Å (O101, which was bonded to two In and one Si)", "note": "In HSE06 these two charges are never the lowest together. In HSE06's charge +5 the passivant has left the vacancy's neighbours, and bonds only to O236 and O137. The stack's own O137 lies within 1.2 Å of the vacant site, so that charge's energies and levels aren't those of an open vacancy. In HSE06's charge +4 and +3 the passivated vacancy has moved or spread, by the test that the bare one has. Such a charge's energies and levels include that rearrangement. Bare: In HSE06's charge +2 every held start rebonded, so that the defect left the site at which it was made, or spread into the glass. A level to a charge that stayed includes that rearrangement, which needn't be undone when the carrier returns. With the passivant: In r²SCAN charge +4 lies 0.20 eV lower, by its relaxation alone, once the defect has moved to a site nearby, which isn't counted here. With the passivant: In HSE06 these atoms have left their sites in the clean stack, by up to 3.1 Å: in charge +5, In39, Zn42, O137, Si161 and O223; in charge +4, N246, In39, Zn42, O137, Si161, O223 and O236; in charge +3, N246, In39, Zn42, O137, Si161 and O223; in charge +2, N246 and O137. The energies and levels of such a charge include that rearrangement. With the passivant: In charge +4 and +1 the atoms ended in different forms in HSE06 and r²SCAN, so part of their difference is one of structure. With the passivant: In HSE06's charge +5 and +4 the stack has rebonded well beyond the defect, and an atom over 5 Å away has moved by over 1 Å. Its energy and levels include that rearrangement. ", "HSE06": 1.61, "HISS": 2.2, "TASK": 0.7, "r²SCAN": 0.63}, {"member": "at a depth of 0.5 Å (O176, which was bonded to two Zn and one Si)", "note": "In HSE06 these two charges are never the lowest together. Bare: In HSE06 these atoms have left their sites in the clean stack, by up to 1.9 Å: in charge +2 and 0, Si142. The energies and levels of such a charge include that rearrangement. Bare: In charge 0 the atoms ended in different forms in HSE06 and r²SCAN, so part of their difference is one of structure. With the passivant: In HSE06 these atoms have left their sites in the clean stack, by up to 2.5 Å: in charge +5, Zn42, Si142 and O209; in charge +4, Zn42 and O209; in charge +3 and +2, O209; in charge −1, Zn42. The energies and levels of such a charge include that rearrangement. With the passivant: In charge +4, +3 and −1 the atoms ended in different forms in HSE06 and r²SCAN, so part of their difference is one of structure. ", "HSE06": 2.11, "HISS": 2.73, "TASK": 1.04}, {"member": "at a depth of 1.8 Å (O100, which was bonded to one In and one Si)", "note": "In HSE06's charge +5 the passivant has left the vacancy's neighbours, and bonds only to O198 and O240. The vacancy has itself moved or spread, so that charge's energies and levels include a rearrangement, which the bare defect's may lack. In HSE06's charge +4 the passivant has left the vacancy's neighbours, and bonds only to O198 and O240. The vacancy has itself moved or spread, so that charge's energies and levels include a rearrangement, which the bare defect's may lack. With the passivant: In HSE06 these atoms have left their sites in the clean stack, by up to 2.4 Å: in charge +5, +4 and +3, O198; in charge −1, In21 and O196. The energies and levels of such a charge include that rearrangement. With the passivant: In charge +1 and −1 the atoms ended in different forms in HSE06 and r²SCAN, so part of their difference is one of structure. With the passivant: In HSE06 the far atoms' potential fits the model of charge +5 and +4 poorly, so its correction is less sure. ", "HSE06": 1.12, "HISS": 1.5, "TASK": 0.29, "r²SCAN": 0.24}]}, {"quantity": "the level +1/0 with the passivant, in eV over the valence edge of amorphous InGaZnO₄", "methods_and_checks": ["Plane-wave PAW DFT, with waves that fade out about a cutoff of 510 eV and end at 561, the one k-point (¼, ¼, ¼) and 0.01 eV of Gaussian smearing. The meta-GGA r²SCAN and the screened hybrid HSE06 each relaxed all the atoms, at a fixed lattice. The learned potential PET-MAD proposed the forms. Each defect is in its lowest held charge, and a group such as OH is whole unless a note says otherwise. A layer's band edges are calculated apart, in the same functional on a k-mesh, and lined up by the potential at its inner atoms. They are the bulk material's, and lack a thin layer's confinement, though a monolayer's are those of the lone sheet. A crystal's have r²SCAN's shift from spin–orbit coupling, which nothing else has, and a glass's lie in the tails of its bands. Against 10 measured activation energies of H₂'s reaction with dangling bonds and of the H's loss, with zero-point terms, HSE06 was 0.35 eV off on average (16% of their size). That missed our marks, but beat predicting no change between like cases. The others' mean misses were: HISS 0.36 eV (17%), r²SCAN 0.39 eV (18%). At the Si and Ge of a channel, its barriers counted from H₂ in the gas were on average 0.33 eV too low (21%), and its energies to free an H atom 0.48 eV too high (18%). Some of the measured barriers count from H₂ dissolved in the oxide, which could move that first error by 0.1 eV (6%) either way. Those are all in Si, SiGe, SiC or SiO₂, and no other material's, passivant's or step's energy was checked. r²SCAN's anharmonic X–H stretches were on average 2.6% from 12 measured ones, some of them on free surfaces. That failed our check, as it did no better between like cases than predicting no change. Against 10 measured levels of dangling bonds at Si and SiC under SiO₂, HSE06 was 0.58 eV off on average (28% of the gap). That failed our check, as it did no better between like cases than predicting no change. On Si its +1/0 levels were on average 0.31 eV too low (28%), and its 0/−1 levels 0.13 eV too high (12%). On SiC those of a C adatom over a second-layer C, which may not be the measured centre, were 2.01 eV too high (62%). Against 46 measured levels of main-group defects in bulk crystals, placed in the middle of such stacks' channels, HSE06 gave a value for 43, and was 0.13 eV off on average (7% of the gap). That missed our marks, but beat predicting no change between like cases. Against 24 measured levels of transition metals placed likewise, HSE06 was 0.18 eV off on average (13% of the gap). That passed our check. Against 9 measured levels in insulators, which are less surely assigned, HSE06 gave a value for 7, and was 0.54 eV off on average (8% of the insulator's calculated gap), mostly too low. That missed our marks, but beat predicting no change between like cases. Against 36 measured valence offsets at insulators, HSE06 was 0.73 eV off on average (36% of their size), mostly too low. That missed our marks, but beat predicting no change between like cases. HSE06's isotropic hyperfine couplings were a median of 22% from 9 measured ones. That missed our marks, but beat predicting no change between like cases. For amorphous SiO₂ on amorphous InGaZnO₄ (model 2), the HSE06 barrier for holes from amorphous InGaZnO₄ into amorphous SiO₂, as a mean over its interfaces, is 0.48 eV (30%) under one laboratory's measurement."], "members": [{"member": "at a depth of -0.5 Å (O101, which was bonded to two In and one Si)", "note": "In HSE06 these two charges are never the lowest together. In HSE06's charge +5 the passivant has left the vacancy's neighbours, and bonds only to O236 and O137. The stack's own O137 lies within 1.2 Å of the vacant site, so that charge's energies and levels aren't those of an open vacancy. In HSE06's charge +4 and +3 the passivated vacancy has moved or spread, by the test that the bare one has. Such a charge's energies and levels include that rearrangement. Bare: In HSE06's charge +2 every held start rebonded, so that the defect left the site at which it was made, or spread into the glass. A level to a charge that stayed includes that rearrangement, which needn't be undone when the carrier returns. With the passivant: In r²SCAN charge +4 lies 0.20 eV lower, by its relaxation alone, once the defect has moved to a site nearby, which isn't counted here. With the passivant: In HSE06 these atoms have left their sites in the clean stack, by up to 3.1 Å: in charge +5, In39, Zn42, O137, Si161 and O223; in charge +4, N246, In39, Zn42, O137, Si161, O223 and O236; in charge +3, N246, In39, Zn42, O137, Si161 and O223; in charge +2, N246 and O137. The energies and levels of such a charge include that rearrangement. With the passivant: In charge +4 and +1 the atoms ended in different forms in HSE06 and r²SCAN, so part of their difference is one of structure. With the passivant: In HSE06's charge +5 and +4 the stack has rebonded well beyond the defect, and an atom over 5 Å away has moved by over 1 Å. Its energy and levels include that rearrangement. ", "HSE06": 1.59, "HISS": 1.88, "TASK": 0.45, "r²SCAN": 0.7}, {"member": "at a depth of 0.5 Å (O176, which was bonded to two Zn and one Si)", "note": "In HSE06 these two charges are never the lowest together. Bare: In HSE06 these atoms have left their sites in the clean stack, by up to 1.9 Å: in charge +2 and 0, Si142. The energies and levels of such a charge include that rearrangement. Bare: In charge 0 the atoms ended in different forms in HSE06 and r²SCAN, so part of their difference is one of structure. With the passivant: In HSE06 these atoms have left their sites in the clean stack, by up to 2.5 Å: in charge +5, Zn42, Si142 and O209; in charge +4, Zn42 and O209; in charge +3 and +2, O209; in charge −1, Zn42. The energies and levels of such a charge include that rearrangement. With the passivant: In charge +4, +3 and −1 the atoms ended in different forms in HSE06 and r²SCAN, so part of their difference is one of structure. ", "HSE06": 1.65, "HISS": 2.08, "TASK": 0.4, "r²SCAN": 0.52}, {"member": "at a depth of 1.8 Å (O100, which was bonded to one In and one Si)", "note": "In HSE06's charge +5 the passivant has left the vacancy's neighbours, and bonds only to O198 and O240. The vacancy has itself moved or spread, so that charge's energies and levels include a rearrangement, which the bare defect's may lack. In HSE06's charge +4 the passivant has left the vacancy's neighbours, and bonds only to O198 and O240. The vacancy has itself moved or spread, so that charge's energies and levels include a rearrangement, which the bare defect's may lack. With the passivant: In HSE06 these atoms have left their sites in the clean stack, by up to 2.4 Å: in charge +5, +4 and +3, O198; in charge −1, In21 and O196. The energies and levels of such a charge include that rearrangement. With the passivant: In charge +1 and −1 the atoms ended in different forms in HSE06 and r²SCAN, so part of their difference is one of structure. With the passivant: In HSE06 the far atoms' potential fits the model of charge +5 and +4 poorly, so its correction is less sure. ", "HSE06": 1.62, "HISS": 1.87, "TASK": 0.62, "r²SCAN": 0.59}], "agreement": {"margin": 0.05, "HISS against HSE06": {"on_each_member's_sign": {"agree": 3, "disagree": 0}, "on_each_pair's_order": {"agree": 1, "disagree": 0, "too_close_to_tell": 2}, "mean_difference": 0.323, "mean_absolute_difference_as_percent_of_the_mean_size": 20.0, "mean_absolute_difference_in_changes_between_members_as_percent_of_their_mean_size": null}, "TASK against HSE06": {"on_each_member's_sign": {"agree": 3, "disagree": 0}, "on_each_pair's_order": {"agree": 0, "disagree": 0, "too_close_to_tell": 3}, "mean_difference": -1.13, "mean_absolute_difference_as_percent_of_the_mean_size": 69.8, "mean_absolute_difference_in_changes_between_members_as_percent_of_their_mean_size": null}, "r²SCAN against HSE06": {"on_each_member's_sign": {"agree": 3, "disagree": 0}, "on_each_pair's_order": {"agree": 0, "disagree": 1, "too_close_to_tell": 2}, "mean_difference": -1.02, "mean_absolute_difference_as_percent_of_the_mean_size": 62.8, "mean_absolute_difference_in_changes_between_members_as_percent_of_their_mean_size": null}}}, {"quantity": "the level 0/−1 with the passivant, in eV over the valence edge of amorphous InGaZnO₄", "methods_and_checks": ["Plane-wave PAW DFT, with waves that fade out about a cutoff of 510 eV and end at 561, the one k-point (¼, ¼, ¼) and 0.01 eV of Gaussian smearing. The meta-GGA r²SCAN and the screened hybrid HSE06 each relaxed all the atoms, at a fixed lattice. The learned potential PET-MAD proposed the forms. Each defect is in its lowest held charge, and a group such as OH is whole unless a note says otherwise. A layer's band edges are calculated apart, in the same functional on a k-mesh, and lined up by the potential at its inner atoms. They are the bulk material's, and lack a thin layer's confinement, though a monolayer's are those of the lone sheet. A crystal's have r²SCAN's shift from spin–orbit coupling, which nothing else has, and a glass's lie in the tails of its bands. Against 10 measured activation energies of H₂'s reaction with dangling bonds and of the H's loss, with zero-point terms, HSE06 was 0.35 eV off on average (16% of their size). That missed our marks, but beat predicting no change between like cases. The others' mean misses were: HISS 0.36 eV (17%), r²SCAN 0.39 eV (18%). At the Si and Ge of a channel, its barriers counted from H₂ in the gas were on average 0.33 eV too low (21%), and its energies to free an H atom 0.48 eV too high (18%). Some of the measured barriers count from H₂ dissolved in the oxide, which could move that first error by 0.1 eV (6%) either way. Those are all in Si, SiGe, SiC or SiO₂, and no other material's, passivant's or step's energy was checked. r²SCAN's anharmonic X–H stretches were on average 2.6% from 12 measured ones, some of them on free surfaces. That failed our check, as it did no better between like cases than predicting no change. Against 10 measured levels of dangling bonds at Si and SiC under SiO₂, HSE06 was 0.58 eV off on average (28% of the gap). That failed our check, as it did no better between like cases than predicting no change. On Si its +1/0 levels were on average 0.31 eV too low (28%), and its 0/−1 levels 0.13 eV too high (12%). On SiC those of a C adatom over a second-layer C, which may not be the measured centre, were 2.01 eV too high (62%). Against 46 measured levels of main-group defects in bulk crystals, placed in the middle of such stacks' channels, HSE06 gave a value for 43, and was 0.13 eV off on average (7% of the gap). That missed our marks, but beat predicting no change between like cases. Against 24 measured levels of transition metals placed likewise, HSE06 was 0.18 eV off on average (13% of the gap). That passed our check. Against 9 measured levels in insulators, which are less surely assigned, HSE06 gave a value for 7, and was 0.54 eV off on average (8% of the insulator's calculated gap), mostly too low. That missed our marks, but beat predicting no change between like cases. Against 36 measured valence offsets at insulators, HSE06 was 0.73 eV off on average (36% of their size), mostly too low. That missed our marks, but beat predicting no change between like cases. HSE06's isotropic hyperfine couplings were a median of 22% from 9 measured ones. That missed our marks, but beat predicting no change between like cases. For amorphous SiO₂ on amorphous InGaZnO₄ (model 2), the HSE06 barrier for holes from amorphous InGaZnO₄ into amorphous SiO₂, as a mean over its interfaces, is 0.48 eV (30%) under one laboratory's measurement."], "members": [{"member": "at a depth of -0.5 Å (O101, which was bonded to two In and one Si)", "note": "In HSE06 these two charges are never the lowest together. In HSE06's charge +5 the passivant has left the vacancy's neighbours, and bonds only to O236 and O137. The stack's own O137 lies within 1.2 Å of the vacant site, so that charge's energies and levels aren't those of an open vacancy. In HSE06's charge +4 and +3 the passivated vacancy has moved or spread, by the test that the bare one has. Such a charge's energies and levels include that rearrangement. Bare: In HSE06's charge +2 every held start rebonded, so that the defect left the site at which it was made, or spread into the glass. A level to a charge that stayed includes that rearrangement, which needn't be undone when the carrier returns. With the passivant: In r²SCAN charge +4 lies 0.20 eV lower, by its relaxation alone, once the defect has moved to a site nearby, which isn't counted here. With the passivant: In HSE06 these atoms have left their sites in the clean stack, by up to 3.1 Å: in charge +5, In39, Zn42, O137, Si161 and O223; in charge +4, N246, In39, Zn42, O137, Si161, O223 and O236; in charge +3, N246, In39, Zn42, O137, Si161 and O223; in charge +2, N246 and O137. The energies and levels of such a charge include that rearrangement. With the passivant: In charge +4 and +1 the atoms ended in different forms in HSE06 and r²SCAN, so part of their difference is one of structure. With the passivant: In HSE06's charge +5 and +4 the stack has rebonded well beyond the defect, and an atom over 5 Å away has moved by over 1 Å. Its energy and levels include that rearrangement. ", "HSE06": 1.47, "HISS": 2.13, "TASK": 0.39, "r²SCAN": 0.65}, {"member": "at a depth of 0.5 Å (O176, which was bonded to two Zn and one Si)", "note": "Bare: In HSE06 these atoms have left their sites in the clean stack, by up to 1.9 Å: in charge +2 and 0, Si142. The energies and levels of such a charge include that rearrangement. Bare: In charge 0 the atoms ended in different forms in HSE06 and r²SCAN, so part of their difference is one of structure. With the passivant: In HSE06 these atoms have left their sites in the clean stack, by up to 2.5 Å: in charge +5, Zn42, Si142 and O209; in charge +4, Zn42 and O209; in charge +3 and +2, O209; in charge −1, Zn42. The energies and levels of such a charge include that rearrangement. With the passivant: In charge +4, +3 and −1 the atoms ended in different forms in HSE06 and r²SCAN, so part of their difference is one of structure. ", "HSE06": 2.33, "HISS": 2.96, "TASK": 1.51, "r²SCAN": 1.57}, {"member": "at a depth of 1.8 Å (O100, which was bonded to one In and one Si)", "note": "In HSE06's charge +5 the passivant has left the vacancy's neighbours, and bonds only to O198 and O240. The vacancy has itself moved or spread, so that charge's energies and levels include a rearrangement, which the bare defect's may lack. In HSE06's charge +4 the passivant has left the vacancy's neighbours, and bonds only to O198 and O240. The vacancy has itself moved or spread, so that charge's energies and levels include a rearrangement, which the bare defect's may lack. With the passivant: In HSE06 these atoms have left their sites in the clean stack, by up to 2.4 Å: in charge +5, +4 and +3, O198; in charge −1, In21 and O196. The energies and levels of such a charge include that rearrangement. With the passivant: In charge +1 and −1 the atoms ended in different forms in HSE06 and r²SCAN, so part of their difference is one of structure. With the passivant: In HSE06 the far atoms' potential fits the model of charge +5 and +4 poorly, so its correction is less sure. ", "HSE06": 2.18, "HISS": 2.9, "TASK": 1.43, "r²SCAN": 1.45}], "agreement": {"margin": 0.05, "HISS against HSE06": {"on_each_member's_sign": {"agree": 3, "disagree": 0}, "on_each_pair's_order": {"agree": 3, "disagree": 0}, "mean_difference": 0.67, "mean_absolute_difference_as_percent_of_the_mean_size": 33.6, "mean_absolute_difference_in_changes_between_members_as_percent_of_their_mean_size": 10.5}, "TASK against HSE06": {"on_each_member's_sign": {"agree": 3, "disagree": 0}, "on_each_pair's_order": {"agree": 3, "disagree": 0}, "mean_difference": -0.883, "mean_absolute_difference_as_percent_of_the_mean_size": 44.3, "mean_absolute_difference_in_changes_between_members_as_percent_of_their_mean_size": 38.4}, "r²SCAN against HSE06": {"on_each_member's_sign": {"agree": 3, "disagree": 0}, "on_each_pair's_order": {"agree": 3, "disagree": 0}, "mean_difference": -0.77, "mean_absolute_difference_as_percent_of_the_mean_size": 38.6, "mean_absolute_difference_in_changes_between_members_as_percent_of_their_mean_size": 10.5}}}]}